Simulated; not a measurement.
{"formula": "BaCaMgSbAs", "space_group": "Cmc2_1", "property": "surface energy and band edges", "of": {"face": "(0 2 1)", "terminations": ["BaAs, with Ca at 0.37 Å beneath it as cut", "Sb, with Ca at 0.32 Å beneath it as cut"]}, "method": {"name": "r²SCAN+rVV10 on a slab", "program": "dft"}, "notes": ["The cut breaks 7.4 Ba–Sb (3.51 to 3.71 Å), 3.7 Ca–As (3.15 Å), 1.9 Ca–Sb (3.15 Å) and 1.9 Mg–As (2.75 Å) bonds per nm², for the two new faces together.", "The slab's two sides differ, so its energy and stress are their means, and any pair of numbers is in the order of the terminations.", "The slab is bare and stoichiometric. A learned potential (PET-OMat) chose its cut.", "The values leave out spin–orbit coupling.", "The remaining notes are on the crystal's structure and ground state.", "Without spin–orbit coupling, a narrow gap in r²SCAN+rVV10 of a compound of Sb, Te, Hg or Tl can be too wide as well as too narrow."], "caution": "Some of these results are doubtful; see the notes after them.", "values": {"mean_surface_energy_J_per_m2": null, "ionisation_energy_eV": null, "electron_affinity_eV": null}, "structure": {"cell": {"a": 4.596, "b": 18.399, "c": 7.204}, "sites": [["Ba", "4a", 0, 0.1913, 0], ["Ca", "4a", 0, 0.0203, 0.2775], ["Mg", "4a", 0, 0.4113, 0.117], ["Sb", "4a", 0, 0.1648, 0.511], ["As", "4a", 0, 0.4478, 0.4893]], "relaxed_in": "r²SCAN+rVV10", "starting_structure": "a calculated one from the Open Quantum Materials Database", "slab": {"atoms": 40, "thickness_A": 22.7, "surface_cell": {"a": 4.6, "b": 11.91, "gamma": 101.1}}}, "ground_state": {"method": "r²SCAN+rVV10", "program": "dft", "energy_above_hull_meV_per_atom": 8, "magnetic_order": "none"}, "notes_on_the_results": {"notes": ["As cut, the slab has an electric field inside, from a polar cut or from charge that passes between its sides, and it wasn't relaxed. Another termination of this face needn't have one. Such a field tilts a slab's levels, and makes its energy depend on its thickness. So its figures are unreliable, and none is given as a value."], "on_the_method": {"known_error": "None applies, since it gives no value."}}, "run_times": {"this_property": ["The learned potential PET-OMat, first guess at the structure, which DFT may not use (10 atoms): 9 s on 4 vCPUs (AMD EPYC).", "The learned potential PET-OMat, screening and relaxations of candidate slabs, 4 runs (at most 128 atoms): from 26 s (1 face) to 3.6 min (13 faces) on 16 vCPUs (AMD EPYC), summing to 6.3 min.", "r²SCAN+rVV10 relaxation in a fixed cell, 4 runs (cell with vacuum): from 24 s (20 atoms, 20 k-points, 4 steps) to 7.9 min (80 atoms, 8 k-points, 7 steps) on 16 vCPUs (Intel Xeon), summing to 10 min.", "r²SCAN+rVV10 single point, 15 runs: from 16 s (20 atoms, 28 k-points, cell with vacuum) to 9.8 min (80 atoms, 30 k-points, cell with vacuum) on 16 vCPUs (Intel Xeon), summing to 30 min.", "r²SCAN+rVV10 single point, 5 runs: from 21 s (10 atoms, 126 k-points) to 55 s (10 atoms, 120 k-points) on 4 vCPUs (Intel Xeon), summing to 3.5 min.", "r²SCAN+rVV10 single point with band energies, 2 runs (cell with vacuum): 89 s (30 atoms, 28 k-points, bands at 22 k-points) and 4.4 min (80 atoms, 8 k-points, bands at 10 k-points) on 16 vCPUs (Intel Xeon).", "r²SCAN+rVV10 single point with band energies, 2 runs (10 atoms, bands at 1 k-point): 9 s (48 k-points) and 13 s (80 k-points) on 4 vCPUs (Intel Xeon).", "HSE06 single point with band energies (10 atoms, 48 k-points, bands at 2 k-points): 32 s on 16 vCPUs (AMD EPYC).", "HSE06 single point, 2 runs (cell with vacuum): 84 s (20 atoms, 12 k-points) and 5.3 min (50 atoms, 3 k-points) on 16 vCPUs (Intel Xeon).", "Together these used 16 vCPU-hours.", "These runs were for 5 cuts of its faces together."]}}